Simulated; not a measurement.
{"title": "HBr splitting its H–Br bond, from starts over SnBr and O, on bare rutile SnO₂(110) (after 1 HBr)", "sort": "a cation's further halogenation", "process": "chemical etching, by neutral molecules or atoms in a vacuum, with no ions, light or solvent", "equation": "*SnBr + HBr(g) → *SnBr–Br + H (on 1 O)", "notation": "A star marks an atom that is bound to the rest of the solid, a dot a dangling bond, and (g) one molecule or atom in the gas. A cation is written with every halogen that touches it, shared ones included, and without its other anions, so that isn't its valence.", "surface": "bare rutile SnO₂(110). The surface had already been through *Sn + *O + HBr(g) → *Sn–Br + *O–H. Each earlier step gave the lowest such product that a search found, whatever its barrier.", "molecules": ["HBr, hydrogen bromide"], "series": [{"series": "A molecule parts over two of the surface's atoms (the etchant: HBr; the proton's relay: none; the earlier steps: 1 × HBr on one cation; the atoms to which its halves are drawn: a cation and O)", "what_changes": "the surface and its site", "here": "bare rutile SnO₂(110); Sn and O"}, {"series": "A molecule parts over two of the surface's atoms (the etchant: HBr; the proton's relay: none; the surface: bare rutile SnO₂(110); the atoms to which its halves are drawn: Sn and O; the earlier steps' gas: HBr)", "what_changes": "the number of earlier steps on that atom", "here": "1"}, {"series": "A molecule parts over two of the surface's atoms (the etchant: HX; the proton's relay: none; the surface: bare rutile SnO₂(110); the earlier steps: 1 × HX on one Sn; the atoms to which its halves are drawn: Sn and O)", "what_changes": "the halogen X", "here": "Br"}], "method": {"slab": "The slab was cut from the bulk crystal, with 4 trilayers, of which the lowest 2 are held. Its back is bare and relaxed. For this record DFT relaxed all but the 72 held atoms of the slab's 146 (Sn₄₈HO₉₆Br), in a periodic cell of 11.71 by 11.71 Å at 70° (1.29 nm²) that is 30 Å high. The cell's sides and the held atoms' places were set beforehand, with our DFT code, another plane-wave PAW code.", "dft": "Plane-wave PAW DFT in VASP 6.6.1, with a cutoff of 500 eV, the Γ point alone, Gaussian smearing of 0.01 eV and a dipole correction. Each gas is one molecule in a box, at the same cutoff. The PAW datasets are VASP's Br_GW, H_GW, O_GW_new and Sn_d, whose projectors are applied in real space on slabs. Structures were converged on r²SCAN+rVV10's own forces, to 0.03 eV/Å unless a doubt says otherwise, by our optimiser, in which a learned potential only chooses the next point. A few later relaxations took BFGS steps instead. Each energy is then a single point from a fresh start, with its total moment held at a whole number. Where a closed shell on a slab had orbitals that polarise easily, or a narrow gap, a start with opposed moments was tried too, and a triplet if that won, if the gap was narrow or, in r²SCAN+rVV10, if one atom had filled and empty levels close together. A molecule with a small gap was tried at other total moments. Other methods began from r²SCAN+rVV10's moments, and on a slab kept an open shell's total. The lowest state is given, and that search can miss a lower one. The values in HSE06-D3(BJ), rev-vdW-DF2 and RPBE are such single points on r²SCAN+rVV10's structures, and not those methods' own minima or saddles. RPBE has no dispersion term, so can put a state that dispersion binds, as it does a large adsorbed molecule, far too high. Short launches in RPBE start each run, seed its spins, and print the charges of r²SCAN+rVV10's orbitals, which they then hold still. Their energies and forces, of which VASP can warn, aren't used. HSE06's exact exchange is on VASP's coarser grid (PRECFOCK = Fast), which by an estimate puts about 1% of such cases off by 0.02 to 0.05 eV, or over 10% of a small value.", "search": "Paths were searched with the potential PET-MAD (PET-MAD-S 1.6, learned from r²SCAN without spin), with D3(BJ) added. From 6 choices of reacting atoms it relaxed 100 poses with the bonds half made, tried to climb from 10 of them to saddles, and drove the bonds from 26 other starts, and found 1 path. The choices were of these sorts: over two atoms that aren't bonded; over two bonded atoms. One of the lowest paths was then tried in DFT. Each saddle has a negative curvature in DFT, and was followed down on both sides. A lower path, or another reaction altogether, may exist. Any barrier between the gas and the path's start wasn't searched for in DFT. Beside those counts, a second search from 28 new starts, with another learned potential, offered DFT no further path. DFT also relaxed an adsorbed form that was built from a like step's. That gave the adsorbed complex.", "zero_point_terms": "They are harmonic, from the vibrations of 11 atoms at and around the reacting bonds, with all the others held. DFT's are from central differences of 0.03 Å, which soften the turning of an X–H, so that a free H₂'s or HF's reads up to about 200i cm⁻¹. "}, "known_errors": ["This sort of step hasn't been checked against measurements. Where 17 saddles from the same search were set against experiments, mostly for small molecules on silicon and metals, r²SCAN+rVV10's energy from the gas was off by 0.38 eV on average (70% of their mean size), and too low in 16. These checks, and any counts of repeated searches, are from calculations in our DFT code, another code. The quickest 26 of 28 steps that were searched afresh in both codes had the same sort of outcome, though in one a search found only a part of the path. Their r²SCAN+rVV10 barriers and other energies differed by a mean 0.018 eV (under 2%), and by at most 0.05 eV but for two reaction energies (0.13 and 0.28 eV), whose searches probably found different products. The other 2 weren't compared.", "In a random 44 steps with a whole barrier, a harder search from another seed moved that by a mean 0.04 eV (3%), and lowered no highest saddle by over 0.05 eV, but in two it found only a barrier 0.3 or 0.5 eV (5 or 48%) higher. Of eight with a partial or stray path, it lowered one by 1.05 eV (75% of those barriers' mean). Of 11 with no barrier, it gave a saddle in one. ", "Energies are electronic ones, extrapolated to no smearing, with no zero-point, thermal or entropy terms and no spin–orbit coupling. They hold for this slab and coverage, and the slab's size wasn't varied for this case.", "A surface that earlier steps prepared may not be in its lowest form. "], "doubts": ["Binding on this face changes with the number of layers. On the bare slab, split water is bound about 0.1 eV (6%) more weakly than with five or six.", "Some of these results are doubtful; see the notes after them."], "reacting_bonds": {"mechanism_searched": "The molecule's Br goes to Sn. Its H is drawn towards O, but may end elsewhere.", "site_and_mechanism": "over two bonded atoms", "bonds_to_form": ["Sn115–Br147"], "bonds_to_break": ["Br147–H148"], "pairs_that_the_search_drew_together": ["O133–H148"], "bonds_free_to_break_or_stay": ["Sn115–O133"]}, "outcome": "One saddle was found on the path. The reacting atom loses a halogen on the way, so the path doesn't end in the named product.", "values": [{"quantity": "barrier, for a later part of the step, on a path to another product", "definition": "The energy of the saddle less that of the adsorbed complex. The path itself starts 0.47 eV above the latter, and no barrier between those two was calculated.", "eV": {"r²SCAN+rVV10": 0.73, "HSE06-D3(BJ)": 0.72, "rev-vdW-DF2": 0.69, "RPBE": 0.71}, "agreement": "The slab's 3 methods with dispersion span 0.04 eV, or 5% of r²SCAN+rVV10's value.", "zero_point_term_to_add_eV": {"r²SCAN+rVV10": 0.0}}, {"quantity": "saddle's energy from the gas, for a later part of the step, on a path to another product", "definition": "The energy of the saddle less that of the reactants apart. It's negative where the saddle lies below the gas's level.", "eV": {"r²SCAN+rVV10": -0.17, "HSE06-D3(BJ)": -0.18, "rev-vdW-DF2": -0.09, "RPBE": 0.58}, "agreement": "The slab's 3 methods with dispersion agree on the sign, and span 0.09 eV, or 53% of r²SCAN+rVV10's value. RPBE, without dispersion, has the opposite sign to r²SCAN+rVV10.", "zero_point_term_to_add_eV": {"r²SCAN+rVV10": 0.02}}, {"quantity": "reverse barrier, for a part of the step, with further reactions", "definition": "The energy of the saddle less that of the path's end. It isn't that of the equation as written, since other bonds have changed too (in the path's end, Sn115–Br145 parted).", "eV": {"r²SCAN+rVV10": 0.42, "HSE06-D3(BJ)": 0.53, "rev-vdW-DF2": 0.33, "RPBE": 0.28}, "agreement": "The slab's 3 methods with dispersion span 0.20 eV, or 48% of r²SCAN+rVV10's value.", "zero_point_term_to_add_eV": {"r²SCAN+rVV10": -0.15}}, {"quantity": "adsorption energy", "definition": "The energy of the adsorbed complex less that of the reactants apart. It's negative where the gas binds, before it reacts. Only places near the reacting sites were searched.", "eV": {"r²SCAN+rVV10": -0.9, "HSE06-D3(BJ)": -0.9, "rev-vdW-DF2": -0.78, "RPBE": -0.14}, "agreement": "The slab's 3 methods with dispersion agree on the sign, and span 0.12 eV, or 13% of r²SCAN+rVV10's value. RPBE, without dispersion, has the same sign as r²SCAN+rVV10.", "zero_point_term_to_add_eV": {"r²SCAN+rVV10": 0.02}}, {"quantity": "reaction energy, with further reactions", "definition": "The energy of the path's end less that of the reactants apart. It's negative where the step releases energy. The product is the minimum in which this path ends, and may not be the lowest. It isn't that of the equation as written, since other bonds have changed too (in the path's end, Sn115–Br145 parted).", "eV": {"r²SCAN+rVV10": -0.59, "HSE06-D3(BJ)": -0.71, "rev-vdW-DF2": -0.43, "RPBE": 0.3}, "agreement": "The slab's 3 methods with dispersion agree on the sign, and span 0.28 eV, or 47% of r²SCAN+rVV10's value. RPBE, without dispersion, has the opposite sign to r²SCAN+rVV10.", "zero_point_term_to_add_eV": {"r²SCAN+rVV10": 0.16}}], "states": {"about": "All of these are r²SCAN+rVV10's, unless a key names another method. An atom's number is its place in the cell, and a bonded neighbour is any atom within about 1.3 times the sum of the covalent radii, which at a saddle can be a mere contact. Energies count from the surface before the step, with any arriving gas far away. An imaginary wavenumber is from DFT's curvature along a direction that the optimiser's model gave, so its size is roughly a lower limit. Stiff vibrations are the harmonic ones above 1300 cm⁻¹, of the atoms around the reacting bonds alone. A slab's gap and edges are those of the whole thin slab at its k-points, surface states and underside included, so they aren't the material's own. Where a molecule has no bound empty level, its LUMO is a state of its box. The dipole is the whole cell's, and is positive where its positive end is on top. Bader's charges are from VASP's smooth valence density, in basins that critic2 found, and in tests lay up to 0.23 e from those of our DFT code (about 6% of Si's, and 10% of H's). ", "in_order": [{"state": "the surface before the step", "is": "a minimum", "lengths_Å": {"Sn115–O133": 2.1}, "bonded_neighbours_Å": {"Sn115": "O127 2.07, O132 2.07, O133 2.10, O138 2.10, O103 2.10, Br145 2.55", "O133": "Sn116 2.03, Sn121 2.06, Sn115 2.10"}, "bader_charges_e": {"Sn115": 2.42, "O133": -1.27}, "gap_eV": {"r²SCAN+rVV10": 1.39, "HSE06-D3(BJ)": 2.26}, "band_edges_from_the_vacuum_eV": {"r²SCAN+rVV10": {"highest_filled": -7.74, "lowest_empty": -6.35}, "HSE06-D3(BJ)": {"highest_filled": -8.44, "lowest_empty": -6.18}}, "dipole_e_Å": 0.0}, {"state": "the arriving gas", "is": "a molecule of HBr", "lengths_Å": {"Br147–H148": 1.42}, "stiff_vibrations_per_cm": [2650], "bonded_neighbours_Å": {"Br147": "H148 1.42", "H148": "Br147 1.42"}, "bader_charges_e": {"Br147": -0.13, "H148": 0.13}, "homo_lumo_gap_eV": {"r²SCAN+rVV10": 6.77, "HSE06-D3(BJ)": 7.31}}, {"state": "the adsorbed complex", "is": "a minimum off the path, the lowest that was found with the gas whole, which may lie at another site", "energy_eV": -0.9, "lengths_Å": {"Br147–H148": 1.58, "Br147–Sn116": 2.73, "H148–Br145": 1.86}, "bonded_neighbours_Å": {"Sn116": "O127 2.04, O104 2.05, O134 2.06, O133 2.07, O128 2.07, Br147 2.73", "Br145": "H148 1.86, Sn115 2.68", "Br147": "H148 1.58, Sn116 2.73", "H148": "Br147 1.58, Br145 1.86"}, "bader_charges_e": {"Sn116": 2.47, "Br145": -0.46, "Br147": -0.28, "H148": 0.28, "sum over the atoms from the gas": -0.01}, "gap_eV": {"r²SCAN+rVV10": 1.43, "HSE06-D3(BJ)": 2.38}, "dipole_e_Å": 0.25, "other_bonds_since_the_reactants": "Sn116–Br147 and Br145–H148 formed"}, {"state": "the path's start", "is": "a minimum", "energy_eV": -0.43, "lengths_Å": {"Sn115–Br147": 2.96, "Br147–H148": 1.43, "O133–H148": 3.5, "Sn115–O133": 2.08}, "other_bonds_since_the_reactants": "Sn120–Br145 formed, and Sn115–Br145 parted"}, {"state": "the saddle", "is": "a saddle", "energy_eV": -0.17, "lengths_Å": {"Sn115–Br147": 2.86, "Br147–H148": 1.55, "O133–H148": 1.5, "Sn115–O133": 2.16}, "angles_deg": {"H148–Br147–Sn115": 60, "O133–Sn115–Br147": 70}, "imaginary_wavenumber_per_cm": 336, "stiff_vibrations_per_cm": [1512], "bonded_neighbours_Å": {"Sn115": "O132 2.00, O103 2.01, O138 2.03, O127 2.04, O133 2.16, Br147 2.86", "O133": "Sn116 2.10, Sn121 2.13, Sn115 2.16", "Br147": "H148 1.55, Sn115 2.86", "H148": "Br147 1.55"}, "bader_charges_e": {"Sn115": 2.47, "O133": -1.24, "Br147": -0.29, "H148": 0.32, "sum over the atoms from the gas": 0.03}, "gap_eV": {"r²SCAN+rVV10": 0.94, "HSE06-D3(BJ)": 1.7}, "dipole_e_Å": 0.13, "other_bonds_since_the_reactants": "Sn120–Br145 formed, and Sn115–Br145 parted"}, {"state": "the path's end", "is": "a minimum", "energy_eV": -0.59, "lengths_Å": {"Sn115–Br147": 2.61, "Br147–H148": 2.18, "O133–H148": 1.0, "Sn115–O133": 2.29}, "stiff_vibrations_per_cm": [3077], "bonded_neighbours_Å": {"Sn115": "O132 2.00, O138 2.05, O127 2.06, O103 2.06, O133 2.29, Br147 2.61", "O133": "H148 1.00, Sn116 2.15, Sn121 2.18, Sn115 2.29", "Br147": "Sn115 2.61", "H148": "O133 1.00"}, "bader_charges_e": {"Sn115": 2.41, "O133": -1.32, "Br147": -0.51, "H148": 0.64, "sum over the atoms from the gas": 0.14}, "gap_eV": {"r²SCAN+rVV10": 0.88, "HSE06-D3(BJ)": 1.63}, "dipole_e_Å": -0.03, "other_bonds_since_the_reactants": "Sn120–Br145 formed, and Sn115–Br145 parted"}]}, "structures": {"about": "Positions in Å of the reacting groups and the atoms that hold them, with the vacuum along +z. The minima and saddles are r²SCAN+rVV10's. The slab is periodic in its plane, so two bonded atoms may be printed a cell apart.", "the path's start": "O103 9.81 2.76 15.36; Sn115 9.77 2.78 17.37; Sn116 12.42 4.58 17.30; Sn121 13.07 0.97 17.62; O127 10.41 4.72 17.58; O132 7.75 2.89 17.46; O133 11.82 2.63 17.62; O138 9.26 0.81 17.54; Br147 9.63 3.03 20.32; H148 10.25 4.32 20.26", "the saddle": "O103 9.83 2.75 15.38; Sn115 9.72 2.79 17.38; Sn116 12.41 4.63 17.29; Sn121 13.09 0.94 17.62; O127 10.40 4.72 17.50; O132 7.72 2.90 17.45; O133 11.85 2.66 17.74; O138 9.25 0.82 17.50; Br147 10.26 2.80 20.20; H148 11.43 2.74 19.19", "the path's end": "O103 9.83 2.76 15.44; Sn115 9.66 2.81 17.49; Sn116 12.41 4.73 17.26; Sn121 13.13 0.88 17.60; O127 10.42 4.72 17.46; O132 7.66 2.89 17.41; O133 11.93 2.69 17.74; O138 9.22 0.81 17.45; Br147 10.09 2.78 20.06; H148 11.81 2.72 18.74"}, "notes_on_the_results": {"doubts": ["The path's start lies 0.47 eV above the adsorbed complex. No path up to it was converged, so a higher saddle may lie there.", "By the path's end, Sn115–Br145 parted too. The search didn't ask for that, and the energies include it.", "By the path's start Br145 has already moved by over 1 Å, with Sn120–Br145 formed, and Sn115–Br145 parted. No saddle was located for that, and one may lie higher."]}, "run_times": ["search for the lowest product with the learned potential PET-MAD and D3(BJ), 2 runs (146 to 148 atoms): 367 to 530 s each on 16 vCPUs (AMD EPYC).", "r²SCAN+rVV10 relaxation in VASP, with the learned potential PET-MAD choosing the steps (144 atoms): 1,544 s on 16 vCPUs (AMD EPYC).", "r²SCAN+rVV10 single point in VASP, after a rough start in RPBE, 9 runs (144 to 148 atoms): 426 to 716 s each on 32 vCPUs (AMD EPYC, Intel Xeon).", "r²SCAN+rVV10 relaxation of a molecule in VASP, with the learned potential PET-MAD choosing the steps (2 atoms): 61 s on 8 vCPUs (AMD EPYC).", "r²SCAN+rVV10 single point of a molecule in VASP, after a rough start in RPBE (2 atoms): 95 s on 8 vCPUs (AMD EPYC).", "r²SCAN+rVV10 relaxation in VASP, with the learned potential PET-MAD choosing the steps, 4 runs (146 to 148 atoms): 693 to 1,880 s each on 32 vCPUs (AMD EPYC).", "relaxations with the learned potential PET-MAD and D3(BJ) (146 atoms): 339 s on 8 vCPUs (AMD EPYC).", "search for the step's paths with the learned potential PET-MAD and D3(BJ) (148 atoms): 7,086 s on 16 vCPUs (AMD EPYC).", "starts for a second search with the learned potential PET-MAD and D3(BJ) (148 atoms): 552 s on 8 vCPUs (AMD EPYC).", "searches for saddles and their ends with a learned potential, and not DFT (148 atoms): 119 s on one shared H100.", "r²SCAN+rVV10 search for saddles and their ends in VASP, with the learned potential PET-MAD choosing the steps (148 atoms): 5,338 s on 32 vCPUs (AMD EPYC).", "r²SCAN+rVV10 relaxation in VASP, by BFGS steps (148 atoms): 3,044 s on 32 vCPUs (AMD EPYC).", "rev-vdW-DF2 single point of a molecule in VASP, after a rough start in RPBE (2 atoms): 32 s on 8 vCPUs (AMD EPYC).", "RPBE single point of a molecule in VASP, after a rough start in RPBE (2 atoms): 15 s on 8 vCPUs (AMD EPYC).", "HSE06-D3(BJ) single point of a molecule in VASP, after a rough start in RPBE (2 atoms): 23 s on 8 vCPUs (AMD EPYC).", "rev-vdW-DF2 single point in VASP, after a rough start in RPBE, 4 runs (146 to 148 atoms): 795 to 1,970 s each on 16 vCPUs (AMD EPYC, Intel Xeon).", "RPBE single point in VASP, after a rough start in RPBE, 4 runs (146 to 148 atoms): 713 to 943 s each on 16 vCPUs (AMD EPYC, Intel Xeon).", "HSE06-D3(BJ) single point in VASP, after a rough start in RPBE, 4 runs (146 to 148 atoms): 1,179 to 1,615 s each on 32 vCPUs (AMD EPYC, Intel Xeon).", "r²SCAN+rVV10 force constants by finite differences in VASP, 4 runs (146 to 148 atoms): 6,448 to 14,608 s each on 32 vCPUs (AMD EPYC, Intel Xeon).", "r²SCAN+rVV10 force constants by finite differences in VASP (2 atoms): 238 s on 8 vCPUs (AMD EPYC)."]}